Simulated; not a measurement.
{"formula": "FeCoB2", "space_group": "Pmc2_1", "property": "Bader charges", "method": {"name": "r²SCAN, with Bader's analysis of the density", "program": "our DFT code", "known_error": "In our tests on over 100 crystals, our DFT code's and VASP's mean charges of an element differed by 0.01 e in the median, and by about 0.3 e at most, in perchlorates, where our DFT code's match a calculation with all the electrons."}, "notes": ["Sites are numbered by element in the order of the structure's list, and are given only where an element's atoms differ by 0.05 e or more.", "A Bader charge is not an oxidation state: in a salt it's usually smaller, and in an alloy it also counts how the atoms share the space.", "Our own script averages the atoms' charges, and gives any maximum of the density on a bond between two like atoms of a non-metal or metalloid to those atoms.", "Electrons between the atoms, as in an electride, count as an atom's unless the density has a maximum there.", "The remaining notes are on the crystal's structure and ground state.", "r²SCAN puts the magnetic metals Cr, Fe and Co too low in energy beside many of their compounds, so one that has been made can seem unstable, most of all where that element is among its competing phases.", "r²SCAN can give a metal moments that are too large, or that the real one lacks, and can choose the wrong order."], "caution": "The crystal's structure or ground state is in some doubt; see the notes after the results.", "structure": {"cell": {"a": 2.974, "b": 3.954, "c": 5.296}, "sites": [["Fe", "2a", 0, 0.1219, 0], ["Co", "2b", 0.5, 0.3709, 0.3553], ["B", "2a", 0, 0.3803, 0.6423], ["B", "2b", 0.5, 0.1385, 0.7118]], "relaxed_in": "r²SCAN", "starting_structure": "a calculated one from the Materials Project"}, "values": {"mean_charges_e": {"Fe": 0.52, "Co": 0.24, "B": -0.38}, "charges_of_unlike_sites_e": {"B1": -0.35, "B2": -0.41}, "mean_basin_volumes_Å3": {"Fe": 8.6, "Co": 8.8, "B": 6.8}}, "ground_state": {"method": "r²SCAN", "program": "our DFT code", "energy_above_hull_meV_per_atom": 41, "magnetic_order": "antiferromagnetic", "kind_of_order_is_decided_in_this_method": false}, "repeats": [{"of": "Bader's analysis", "report": ["The program critic2 divided VASP's r²SCAN density of our DFT code's structure among the atoms by Bader's method.", "Bader charges, in e, as each element's mean: Fe +0.53, Co +0.25 and B −0.39.", "Where an element's atoms differ, their charges by site are: B1 −0.36 and B2 −0.43."]}], "notes_on_the_results": {"notes": ["The remaining notes are on the crystal's structure and ground state.", "The magnetic order is undecided, since the lowest states are too close to rank with confidence."]}, "run_times": {"this_property": ["Our DFT code, r²SCAN single point with Bader charges (16 atoms, 780 k-points, spin-polarised): 81 s on 16 vCPUs (AMD EPYC)."]}}